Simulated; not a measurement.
{"formula": "TmRh3B2", "space_group": "P6/mmm", "property": "optical response and colour of a metal", "method": {"name": "r²SCAN", "program": "our DFT code", "known_error": "In our tests on 21 metals, its reflectance near 633 nm missed the measured one by 4 percentage points in the median, but by 19 to 28 in copper, TiN and AuAl₂, and in an earlier test by 38 in VN."}, "notes": ["The spectrum is that of independent particles, without local fields or spin–orbit coupling. The free electrons' damping isn't calculated, but taken as 0.1 eV. The transitions between bands are smeared by 0.1 eV, and their lifetimes, which would smooth peaks and dips, are left out.", "A reflectance is a flat surface's at normal incidence, and the colour is that of its mirror reflection in daylight. They and ε are means over polarisations. The film is free-standing and has that mean ε, and the sunlight is AM1.5G. The sphere is far smaller than the wavelength, and a value for a range is a mean over photon energy.", "The 4f electrons of Tm are held in the core, so every transition from or to them is missing.", "The lowest plasmon is taken as the first energy at which ε₁ rises through zero with an ε₂ under 2, or under 5 if that zero is sharp. The strongest peak of energy loss can lie far higher. Over 8 eV ε₁ often grazes zero, so the plasmon can be many eV wide, and another zero could have counted. Its energy hasn't been tested against measurement.", "The remaining notes are on the crystal's structure and ground state.", "Tm is calculated as trivalent, with its 4f electrons held in the core, so their moment and levels are left out. Its PAW file is pslibrary's, regenerated with an added f projector that was set by agreement with VASP."], "values": {"unscreened_plasma_energy_of_free_electrons_eV": 4.93, "least_unscreened_plasma_energy_over_polarisations_eV": 2.88, "polarisation_of_plasmon_and_onset": "along c", "lowest_plasmon_eV": 13.02, "interband_onset_eV": null, "reflectance_percent": {"450 nm": 48, "550 nm": 54, "633 nm": 58, "650 nm": 59}, "permittivity_at_633_nm": {"ε1": -1.7, "ε2": 16}, "interband_ε2": {"0.5 eV": 52, "0.75 eV": 36, "1 eV": 28, "1.25 eV": 25, "1.5 eV": 24, "2 eV": 15, "3 eV": 13, "5 eV": 8.2}, "plasmonic_quality_−ε1/ε2_at_633_nm": 0.11, "colour_CIELAB": {"L*": 79, "a*": 0, "b*": 7, "C*": 7}, "sunlight_absorbed_by_an_opaque_piece_percent": 40, "daylight_through_a_10_nm_film_percent": 29, "width_of_hyperbolic_range_eV": 0.0, "absorption_of_a_small_sphere_in_water_um2_per_um3": {"400 to 700 nm": 18, "700 to 1350 nm": 3.8}, "mean_interband_ε2_from_800_to_2500_nm": 32}, "structure": {"cell": {"a": 5.363, "c": 3.105}, "sites": [["Tm", "1a", 0, 0, 0], ["Rh", "3g", 0.5, 0, 0.5], ["B", "2c", "1/3", "2/3", 0]], "relaxed_in": "r²SCAN", "starting_structure": "a calculated one from the Materials Project"}, "ground_state": {"method": "r²SCAN", "program": "our DFT code", "energy_above_hull_meV_per_atom": 3, "magnetic_order_without_4f_moments": "none"}, "notes_on_the_results": {"notes": ["The free electrons' plasma energy is 4.93 eV (2.9 across c and 7.5 along c). The plasmon is given for light polarised along c, where the crystal conducts best. That polarisation's ε₁ first rises through zero at 2.83 eV, but with an ε₂ of 5.6 that is too damped to count as a plasmon. The lowest zero that is sharp, or has little loss, is the plasmon at 13.02 eV.", "Up to 8 eV, the mean ε₂ of the transitions between bands has local peaks of 8.6 at 4.9 eV and 8.2 at 6.9 eV. For light polarised along c, the ε₂ of the transitions between bands is already over 1 at 0.3 eV, the lowest energy that is looked at, so no onset is given. A clear window, in which it stays under 1 just above the plasmon, is looked for only where the plasmon lies under 5 eV.", "At 633 nm, by axis, ε is 3.6 + 19i across c and −12 + 9.0i along c. Depending on the polarisation, it reflects 50% across c and 74% along c, a contrast of 24 points.", "Between 0.5 and 5 eV, a small sphere of it in water absorbs with its most prominent peak at 4.36 eV, where its cross-section for each volume is 54 μm² per μm³ and ε is −1.2 + 6.3i for the polarisation that absorbs most. The sphere's plasmon needs ε₁ near −3.5 and a small ε₂.", "From 0.42 eV to 4.01 eV, ε₁ is negative for one polarisation and positive for another, and that is the widest of several such stretches. But to count as hyperbolic it has to be larger in size than ε₂ in both, and no such range is 0.05 eV wide. Within that stretch it comes nearest at 0.84 eV, where ε is 17 + 32i across c and −98 + 44i along c."]}, "run_times": {"this_property": ["Our DFT code, r²SCAN single point with independent-particle optics (6 atoms, 896 k-points, 46 empty bands): 13 min on 4 vCPUs (AMD EPYC)."]}}